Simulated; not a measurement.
{"formula": "GeAs2O7", "space_group": "P-1", "property": "quasiparticle band gap", "method": {"name": "G₀W₀ from r²SCAN, without phonons or spin–orbit coupling, but for the values that name the coupling", "program": "dft", "known_error": "In our tests on 25 oxides such as SnO₂, CaO and LaAlO₃, G₀W₀ from r²SCAN missed 12 measured band gaps by 0.4 eV on average, either way, and lay 0.3 above 13 edges of absorption."}, "notes": ["For the gap with spin–orbit coupling, each band edge is moved as the coupling moves it in r²SCAN.", "Excitons absorb light below this gap: by some tens of meV in a covalent semiconductor, by up to several tenths of an eV in an oxide, and by 1 to 4 eV where molecular ions or separate groups, such as NO₂⁻ or VO₄³⁻, hold them.", "The DFT code gives the quasiparticle levels, and our own scripts extrapolate them in plane waves and k-points and interpolate them onto a denser mesh of k-points.", "Coordinates of k are in the reciprocal axes of the conventional cell."], "values": {"band_gap_eV": 5.87, "gap_type": "indirect", "valence_top_at": "zone-boundary point k = (0, 0.5, −0.5)", "conduction_bottom_at": "Γ", "least_direct_gap_eV": 5.95, "least_direct_gap_at": "Γ", "numerical_error_eV": 0.07, "quasiparticle_weight_at_valence_top": 0.78, "quasiparticle_weight_at_conduction_bottom": 0.83, "gap_between_the_same_states_in_r²SCAN_eV": 3.49, "gap_between_the_same_states_with_bare_exchange_eV": 13.7, "band_gap_with_spin_orbit_eV": 5.87, "least_direct_gap_with_spin_orbit_eV": 5.95}, "structure": {"cell": {"a": 4.831, "b": 7.012, "c": 7.926, "alpha": 90.84, "beta": 92.68, "gamma": 104.26}, "sites": [["Ge", "1a", 0, 0, 0], ["Ge", "1h", 0.5, 0.5, 0.5], ["As", "2i", 0.0267, 0.6346, 0.2589], ["As", "2i", 0.3987, 0.7642, 0.8084], ["O", "2i", 0.1426, 0.8384, 0.1498], ["O", "2i", 0.1501, 0.3387, 0.5699], ["O", "2i", 0.1949, 0.5398, 0.8786], ["O", "2i", 0.2091, 0.9326, 0.822], ["O", "2i", 0.311, 0.2088, 0.0619], ["O", "2i", 0.3205, 0.5535, 0.2997], ["O", "2i", 0.4425, 0.7309, 0.6022]], "relaxed_in": "r²SCAN", "starting_structure": "a guess, made by putting other elements into another crystal's structure, and relaxing or resizing it with learned potentials"}, "ground_state": {"method": "r²SCAN", "program": "dft", "energy_above_hull_meV_per_atom": 0, "band_gap_eV": 3.49, "magnetic_order": "none"}, "notes_on_the_results": {"notes": ["On 24 k-points, with the screening and the empty bands cut off at 100 eV, G₀W₀'s gap is an unconverged 5.68 eV. Extrapolating the mesh, from 12 and 24 points, changes that by −0.02 eV. Extrapolating the basis, by runs with harder PAW files and cutoffs of up to 260 eV on a coarser mesh, and by a remainder that is fitted to higher cutoffs in small cells, changes it by +0.21 eV. An edge lies between the mesh's points, where the correction is interpolated. The numerical error is about ±0.07 eV, mostly from the basis.", "Spin–orbit coupling changes r²SCAN's gap by under 0.02 eV."]}, "run_times": {"this_property": ["G₀W₀@r²SCAN quasiparticle energies with their ground state, 4 runs (20 atoms): from 36 s (12 k-points, 676 bands, 100 eV screening cutoff) to 2.5 min (4 k-points, 2,560 bands, 260 eV screening cutoff) on 16 vCPUs (Intel Xeon), summing to 4.9 min.", "G₀W₀@r²SCAN quasiparticle energies with their ground state, 2 runs (20 atoms, 4 k-points): 41 s (676 bands, 100 eV screening cutoff) and 67 s (721 bands, 105 eV screening cutoff) on 4 vCPUs (Intel Xeon).", "r²SCAN single point with band energies (20 atoms, 40 k-points, bands at 14 k-points): 18 s on 4 vCPUs (Intel Xeon).", "r²SCAN+SOC single point with band energies (20 atoms, 40 k-points, with a search for the band edges over many further k-points): 27 s on 16 vCPUs (Intel Xeon).", "Together these used 94 vCPU-minutes."]}}